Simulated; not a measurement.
{"formula": "Ti3MoC3", "space_group": "Cmcm", "property": "plasma frequency and Fermi velocity", "method": {"name": "r²SCAN", "program": "The DFT code and BoltzTraP2 26.3.1", "known_error": "In our tests on 28 metals, its plasma frequencies missed the measured ones by 13% in the median and were mostly too high, most of all in the magnets Fe and FeSn, at 1.7 and 2.6 times the measured."}, "notes": ["BoltzTraP2 interpolated the bands from 1463 irreducible k-points. The sums over the Fermi surface are at 300 K, without spin–orbit coupling. The plasma frequency is Drude's, unscreened. All electrons are taken to have one mean free path λ, which isn't calculated. Correlations that make electrons heavier are left out."], "values": {"plasma_frequency_eV": 2.94, "rms_fermi_velocity_1e5_m_per_s": 3.64, "resistivity_times_mean_free_path_1e-16_ohm_m2": 21.9, "lowest_plasma_frequency_eV": 2.64, "highest_plasma_frequency_eV": 3.32, "resistivity_times_mean_free_path_along_best_axis_1e-16_ohm_m2": 17.9, "resistivity_times_mean_free_path_along_worst_axis_1e-16_ohm_m2": 25.7}, "structure": {"cell": {"a": 8.65, "b": 8.43, "c": 4.321}, "sites": [["Ti", "4c", 0, 0.1199, 0.25], ["Ti", "8g", 0.2382, 0.8721, 0.25], ["Mo", "4c", 0, 0.6051, 0.25], ["C", "4c", 0, 0.8675, 0.25], ["C", "8g", 0.2501, 0.625, 0.25]], "relaxed_in": "r²SCAN", "starting_structure": "a calculated one from the Alexandria database"}, "ground_state": {"method": "r²SCAN", "program": "dft", "energy_above_hull_meV_per_atom": 81, "magnetic_order": "none"}, "notes_on_the_results": {"notes": ["The plasma frequency is 3.32 eV along b, 2.81 along c and 2.64 along a, with a root mean square of 2.94. On their own k-mesh, these sums have 0.28 states per eV and atom at the Fermi level.", "The resistivity times λ is 17.9 × 10⁻¹⁶ Ω m² along b, 23.9 along a and 25.7 along c, with a harmonic mean of 21.9."]}, "run_times": {"this_property": ["r²SCAN single point with band energies, 7 runs (14 atoms, 300 k-points): from 10 s (bands at 84 k-points) to 32 s (bands at 1,463 k-points) on 16 vCPUs (AMD EPYC), summing to 2.0 min.", "BoltzTraP2, band interpolation and Boltzmann transport, 4 runs (14 atoms, 6 bands): from 3 s (84 irreducible k-points) to 11 s (1,463 irreducible k-points) on 4 vCPUs (AMD EPYC), summing to 21 s.", "Together these used 33 vCPU-minutes."]}}